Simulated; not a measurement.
{"formula": "HfGa2Al", "space_group": "I-4m2", "property": "electric field gradients and quadrupole couplings", "method": {"name": "r²SCAN", "program": "dft", "known_error": "In our tests on 74 crystals, 83 quadrupole couplings of various elements lay typically 10% from the measured ones, and within 25% four times in five, though small ones can be far off."}, "notes": ["The gradients are for atoms at rest. Vzz is the tensor's principal value of largest size. A coupling is the size of eQVzz/h, for the isotope's tabulated quadrupole moment Q (Stone, IAEA, INDC(NDS)-0833, 2021). A site's number counts its element's sites in the structure's order.", "Spin–orbit coupling is left out, which can move the gradients at and beside Hf. In our tests it moved some heavy elements' by next to nothing, and Bi's in Bi₂Se₃ by over half."], "caution": "Some of these results are doubtful; see the notes after them.", "values": {"sites": {"Hf": {"Vzz_1e21_V_per_m2": -6.16, "asymmetry": 0.0, "isotope": "177Hf", "quadrupole_coupling_size_MHz": 502, "highest_NQR_line_MHz": 108}, "Ga1": {"Vzz_1e21_V_per_m2": 12.1, "asymmetry": 0.0, "isotope": "69Ga", "quadrupole_coupling_size_MHz": 50.1, "highest_NQR_line_MHz": 25.0}, "Ga2": {"Vzz_1e21_V_per_m2": -1.41, "asymmetry": 0.0, "isotope": "69Ga", "quadrupole_coupling_size_MHz": 5.82, "highest_NQR_line_MHz": 2.91}, "Al": {"Vzz_1e21_V_per_m2": -1.34, "asymmetry": 0.0, "Vzz_axis": "along c", "isotope": "27Al", "quadrupole_coupling_size_MHz": 4.76, "highest_NQR_line_MHz": 1.43}}}, "structure": {"cell": {"a": 3.861, "c": 9.032}, "sites": [["Hf", "2a", 0, 0, 0], ["Ga", "2b", 0, 0, 0.5], ["Ga", "2c", 0, 0.5, 0.25], ["Al", "2d", 0, 0.5, 0.75]], "relaxed_in": "r²SCAN", "starting_structure": "a guess, made by putting other elements into another crystal's structure, and relaxing or resizing it with learned potentials"}, "ground_state": {"method": "r²SCAN", "program": "dft", "energy_above_hull_meV_per_atom": 0, "magnetic_order": "none"}, "notes_on_the_results": {"notes": ["By Löwdin's projections, Al's p orbital along the axis of Vzz holds 0.76 electrons, and the two across it 0.65 each on average. These counts move charge from anions to cations, so they compare only between sites with like neighbours, and to about 0.03 electron. In our tests an imbalance of under 0.2 electron followed the gradient poorly.", "At Hf, Ga1 and Ga2, a coarser mesh of k-points may change the gradient by up to a quarter, or by 0.04 × 10²¹ V/m² where it is small."]}, "run_times": {"this_property": ["r²SCAN single point with electric field gradients (4 atoms, 16,200 k-points): 32 s on 16 vCPUs (AMD EPYC).", "r²SCAN single point with electric field gradients (4 atoms, 6,561 k-points): 43 s on 4 vCPUs (AMD EPYC).", "r²SCAN single point (4 atoms, 3,200 k-points): 29 s on 4 vCPUs (AMD EPYC).", "Together these used 13 vCPU-minutes."]}}